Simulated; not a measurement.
{"formula": "Ni3Cu2", "space_group": "R-3m", "property": "Bader charges", "method": {"name": "r²SCAN, with Bader's analysis of the density", "program": "our DFT code", "known_error": "In our tests on over 100 crystals, our DFT code's and VASP's mean charges of an element differed by 0.01 e in the median, and by about 0.3 e at most, in perchlorates, where our DFT code's match a calculation with all the electrons."}, "notes": ["A Bader charge is not an oxidation state: in a salt it's usually smaller, and in an alloy it also counts how the atoms share the space.", "Our own script averages the atoms' charges, and gives any maximum of the density on a bond between two like atoms of a non-metal or metalloid to those atoms.", "Electrons between the atoms, as in an electride, count as an atom's unless the density has a maximum there.", "The remaining notes are on the crystal's structure and ground state.", "r²SCAN can give a metal moments that are too large, or that the real one lacks, and can choose the wrong order."], "caution": "The crystal's structure or ground state is in some doubt; see the notes after the results.", "structure": {"cell": {"a": 2.483, "c": 30.483}, "sites": [["Ni", "3a", 0, 0, 0], ["Ni", "6c", 0, 0, 0.3984], ["Cu", "6c", 0, 0, 0.2009]], "relaxed_in": "r²SCAN", "starting_structure": "a calculated one from the Alexandria database"}, "values": {"mean_charges_e": {"Ni": -0.01, "Cu": 0.01}, "mean_basin_volumes_Å3": {"Ni": 10.8, "Cu": 11.0}}, "ground_state": {"method": "r²SCAN", "program": "our DFT code", "energy_above_hull_meV_per_atom": 20, "magnetic_order": "antiferromagnetic", "kind_of_order_is_decided_in_this_method": false}, "notes_on_the_results": {"notes": ["The remaining notes are on the crystal's structure and ground state.", "The magnetic order is undecided, since the lowest states are too close to rank with confidence."]}, "run_times": {"this_property": ["Our DFT code, r²SCAN single point with Bader charges (10 atoms, 800 k-points, spin-polarised): 33 s on 16 vCPUs (AMD EPYC)."]}}